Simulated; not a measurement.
{"formula": "Lu(SeO3)F", "space_group": "P2_1/m", "property": "point defect", "of": {"defect": "interstitial H"}, "method": {"name": "r²SCAN supercell at one k-point, searched from several starting structures in PBEsol, corrected for its size, and set against HSE06's band edges", "program": "VASP 6.6.1, with our DFT code for the band edges and the permittivity, and pydefect 0.10.1 for the correction"}, "notes": ["Charges from +1 to −1 were calculated, in a supercell of 48 atoms whose images lie 9.5 Å apart. There, at one mean-value k-point, away from Γ, VASP relaxed eleven defect structures with PBEsol, and then, with r²SCAN, the best at each charge that the defect held. A relaxation stops, often at its first step in the second functional, once it is predicted to gain under 4 meV more in the first or 8 meV in the second, and that gain is counted. One that runs out of steps may have up to 50 meV left. The size correction (after Kumagai and Oba) uses a static permittivity of 4.9 to 10.1 by axis.", "Only its likeliest places were calculated, so a lower one may have been missed. Only the nearest neighbours are listed, so longer bonds may be left out. HSE06 often makes so wide a gap too narrow, by a few tenths of an eV or, in the widest, by over 2 eV, so levels may lie further from one edge or both than is given, and one just inside the true gap may be missed. The edges' error also passes into the formation energies of charged states, and of those with a shallow or localised carrier.", "The remaining notes are on the crystal's structure and ground state.", "The gap in r²SCAN is typically 20 to 30% too narrow, by our tests."], "caution": "Some of these results are doubtful; see the notes after them.", "values": {"host_band_gap_eV": 5.41, "stable_charges": [1, 0, -1], "transition_levels": [{"charges": "+1/0", "above_valence_band_eV": 2.78, "below_conduction_band_eV": 2.63}, {"charges": "0/-1", "above_valence_band_eV": 3.16, "below_conduction_band_eV": 2.25}], "formation_energy_with_fermi_level_at_valence_band_top_eV": {"+1": -1.37, "0": 1.41, "-1": 4.57}, "formation_energy_with_fermi_level_in_mid_gap_eV": 1.33, "growth_for_these_energies": {"favours_the_defect": "most", "chemical_potentials_from_elements_at_0_K_eV": {"H": -0.89}, "in_equilibrium_with": ["elemental Se", "solid LuF₃ (structure by analogy)", "solid Lu₃(SeO₃)₄F", "solid H₂O from the Materials Project", "solid Lu₃O₂F₅ from the Materials Project"]}, "unpaired_electrons": {"+1": 0, "0": 1, "-1": 0}, "capture_of_a_carrier": {"charge_before": 0, "captures": "hole", "zero_phonon_line_eV": 2.78, "relaxation_energy_eV": 1.82, "mean_phonon_energy_meV": 43, "huang_rhys_factor": 42.3, "classical_barrier_to_nonradiative_capture_eV": 0.13, "emission_peak_if_radiative_eV": 0.97, "emission_width_at_300_K_eV": 0.8}}, "structure": {"cell": {"a": 4.304, "b": 6.89, "c": 6.485, "beta": 95.08}, "sites": [["Lu", "2e", 0.0382, 0.25, 0.129], ["Se", "2e", 0.8181, 0.25, 0.6472], ["O", "2e", 0.0809, 0.25, 0.4732], ["O", "4f", 0.0499, 0.5725, 0.1796], ["F", "2e", 0.5372, 0.25, 0.1368]], "relaxed_in": "r²SCAN", "starting_structure": "a calculated one from the Materials Project"}, "ground_state": {"method": "r²SCAN", "program": "our DFT code", "energy_above_hull_meV_per_atom": 2, "magnetic_order": "none"}, "notes_on_the_results": {"notes": ["Aligned by the mean electrostatic potential, HSE06's valence-band top lies 0.61 eV below r²SCAN's, and its conduction-band bottom 0.48 eV above r²SCAN's, whose gap is 4.32 eV with the supercell's settings. Unless it is said below, a deep level stays put while those edges move, so its depth changes by that edge's shift.", "At a charge of +1, it has 1 O at 0.99 Å, and one O atom has moved 0.9 Å towards it. At a charge of 0, with one unpaired electron and 57% of the atoms' spin on one Se, it has 1 O at 0.97 Å, and one O atom has moved 0.7 Å towards it. At a charge of −1, it has 1 O at 0.99 Å, and one Se atom has moved 0.9 Å away from it.", "These energies put the crystal 2 meV per atom above its competing phases of other formulas, which is within the functional's error, so it is taken as level with them, which narrows the chemical potentials' range or fixes them. From H₂ gas at 1000 K and 1 bar, whatever else that would form, H⁺ costs −1.55 eV with the Fermi level at the valence-band top.", "At a charge of 0 the defect can capture a hole from the valence-band top, which frees 2.78 eV. The atoms then move, by 5.7 amu^½ Å in mass-weighted distance, and give 1.82 eV to phonons, so the emission peaks at 0.97 eV. Of that relaxation, 0.41 eV is the correction for the cell's size, mostly for the ions' polarisation beyond it. The motion and its forces are only those within the cell. By the forces that set off that motion, the phonons' mean energy is 43 meV, and so the Huang–Rhys factor is 42. That makes the band 0.66 eV wide at half its height in the cold, and 0.80 eV at 300 K. The two states' parabolas cross 0.13 eV up, which is the classical barrier to capture without light. Any error in HSE06's gap passes into these energies. Stiff modes rule the phonons' mean energy, so the Huang–Rhys factor is a lower bound. The hole is taken from its band's edge, though by this method it first traps itself in this crystal, by 0.58 eV, which would lower the zero-phonon line by as much. In our tests in GaN, this method's emission peaks were 0.15 to 0.9 eV too low.", "In r²SCAN the lowest state at a charge of −1 came from the proton's own structure, and lies 0.87 eV below the best from the other starting structures. From +1 to that state the H stays bonded to O, and one Se–O bond lengthens from 1.86 to 2.89 Å.", "H is bonded at −1 as it is at +1, so it isn't a hydride there, and the two electrons are on the host.", "F₂, H₂ and O₂ are taken as no richer than at 1000 K and 1 bar, and all else is at 0 K. Steam and hydrogen's other gaseous compounds are counted only as solids at 0 K, so in a crystal that hydrogen reduces easily the true formation energy is higher. With the Fermi level less than 1.37 eV above the valence-band top, or less than 0.84 eV below the conduction-band bottom, its energy is below zero, so it would form until it had pushed the Fermi level back.", "Another form of this crystal is 1 meV per atom lower, so this one may be unstable to a distortion that this supercell can't hold."], "on_the_method": {"known_error": "This sort of defect wasn't checked systematically, but donors' levels deeper than 0.1 eV were 0.4 eV from measured ones on average, and anion vacancies' 0.6 eV; formation energies were 0.5 eV off for Schottky and Frenkel pairs, nearly all in halides, and a like calculation of neutral oxygen vacancies was 0.8 eV off."}}, "run_times": {"this_property": ["Our DFT code, r²SCAN single point (12 atoms, 48 k-points): 7 s on 4 vCPUs (AMD EPYC).", "Our DFT code, HSE06 single point with band energies (12 atoms, 36 k-points, bands at 2 k-points): 46 s on 16 vCPUs (Intel Xeon).", "Our DFT code, r²SCAN single point with band energies (12 atoms, 112 k-points, bands at 4 k-points): 7 s on 4 vCPUs (AMD EPYC).", "Our DFT code, r²SCAN DFPT Γ-point phonons, permittivity and Born charges with their ground state (12 atoms, 48 k-points, further k-points of its own for the field's response): 30 s on 16 vCPUs (AMD EPYC).", "pydefect, finite-size charge corrections, 14 runs: 2 to 3 s each on 4 vCPUs (AMD EPYC), summing to 33 s.", "Its runs, timed or not, include those on the perfect crystal, and any on an element, but not those behind its hull of competing phases."]}}